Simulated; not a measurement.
{"formula": "Ni3PdGe4", "space_group": "Pm", "property": "relaxed structure and formation energy", "method": {"name": "r²SCAN", "program": "dft", "known_error": "On alloys and other crystals with few anions or none in our tests, it missed measured formation enthalpies by 0.05 eV per atom and volumes by 1.5% on average. Its competing phases and elements may have used any of our builds. Put on one zero, their energies agreed within 0.13 meV per atom in nine of ten, but about one magnetic run in fifty ended in another state."}, "notes": ["A learned potential took the relaxation's first steps, and DFT finished it. No distortion of lower symmetry was looked for, except any that an order of spins or orbitals brings, so the crystal may be unstable against one.", "The hull is built from a list of measured and predicted phases of these elements, in the same method. Most of those were relaxed by a learned potential and then loosely by DFT, which in a few left the potential's cell as it was.", "In our tests the cohesive energies of 22 transition metals missed by 0.4 eV per atom on average, and a compound carries its elements' errors in proportion.", "The states at the Fermi level are averaged over about 0.1 eV.", "A label such as Ni1 counts that element's sites, in the structure's order.", "Our list of phases has no other structure of this formula, so none was compared."], "structure": {"cell": {"a": 5.446, "b": 3.47, "c": 5.939, "beta": 90.22}, "sites": [["Ni", "1a", 0, 0, 0], ["Ni", "1a", 0.4914, 0, 0.891], ["Ni", "1b", 0.5034, 0.5, 0.5093], ["Pd", "1b", 0.0045, 0.5, 0.387], ["Ge", "1a", 0.3277, 0, 0.2737], ["Ge", "1a", 0.7987, 0, 0.6264], ["Ge", "1b", 0.1964, 0.5, 0.7894], ["Ge", "1b", 0.6869, 0.5, 0.0997]], "relaxed_in": "r²SCAN", "before_relaxation": {"source": "a calculated one from the Open Quantum Materials Database", "space_group": "Pm", "cell": {"a": 5.617, "b": 3.405, "c": 6.043, "beta": 90.3}, "sites": [["Ni", "1a", 0, 0, 0], ["Ni", "1a", 0.4893, 0, 0.8865], ["Ni", "1b", 0.5015, 0.5, 0.5084], ["Pd", "1b", 0.0033, 0.5, 0.3846], ["Ge", "1a", 0.3258, 0, 0.2672], ["Ge", "1a", 0.7971, 0, 0.6294], ["Ge", "1b", 0.1958, 0.5, 0.7827], ["Ge", "1b", 0.6887, 0.5, 0.1008]]}}, "values": {"formation_energy_eV_per_atom": -0.283, "energy_above_hull_meV_per_atom": 19, "cohesive_energy_eV_per_atom": 4.48, "band_gap_eV": 0.0, "states_at_fermi_level_per_eV_per_atom": 0.3, "unenhanced_sommerfeld_coefficient_mJ_per_K2_per_mol_of_atoms": 0.7, "density_g_per_cm3": 8.48, "volume_Å3_per_atom": 14.03, "magnetic_order": "none", "dimensions_of_bonding": 3, "is_polar": true, "nearest_neighbours_Å": {"Ni–Ge": 2.3, "Pd–Ge": 2.42}, "neighbours": {"Ni1 and Ni3": "6 Ge at 2.36 to 2.63 Å, 2 Ni at 2.76 to 2.86 Å and 2 Pd at 2.81 to 2.88 Å", "Ni2": "6 Ge (1 at 2.30, 2 at 2.38 and 3 at 2.44 Å) and 4 Ni (1 at 2.76, 1 at 2.84 and 2 at 2.86 Å)", "Pd": "6 Ge at 2.42 to 2.61 Å and 4 Ni (1 at 2.81, 1 at 2.83 and 2 at 2.88 Å)", "Ge1": "4 Ni (1 at 2.41, 2 at 2.42 and 1 at 2.44 Å), 2 Pd at 2.56 Å and 2 Ge at 2.81 Å", "Ge2": "4 Ni (1 at 2.30, 2 at 2.46 and 1 at 2.47 Å) and 2 Pd at 2.51 Å", "Ge3": "5 Ni (1 at 2.36, 2 at 2.39 and 2 at 2.44 Å) and 1 Pd at 2.61 Å", "Ge4": "5 Ni (2 at 2.38, 2 at 2.51 and 1 at 2.63 Å), 1 Pd at 2.42 Å and 2 Ge at 2.81 Å"}, "shortest_distances_of_other_pairs_Å": {"Pd–Pd": 3.47}, "lowest_mixture_of_other_formulas": [{"formula": "NiGe", "space_group": "Pnma", "share_of_atoms": 0.75, "formation_energy_eV_per_atom": -0.263, "structure_is_from": "the Materials Project"}, {"formula": "PdGe", "space_group": "Pnma", "share_of_atoms": 0.25, "formation_energy_eV_per_atom": -0.418, "structure_is_from": "the Materials Project"}], "energy_above_that_mixture_meV_per_atom": 19}, "notes_on_the_results": {"notes": ["The formation energy is relative to ferromagnetic fcc Ni, fcc Pd (ferromagnetic in r²SCAN, unlike the real metal; the moments lower that metal by about 10 meV per Pd atom) and diamond Ge.", "The relaxed crystal is itself among the listed phases, one from OQMD.", "No lower state came from starting with parallel spins.", "Its electrons could fill whole bands, but these overlap the next by at least 1.93 eV."]}, "run_times": {"relaxation_and_ground_state": ["The learned potential PET-OMat, first guess at the structure, which DFT may not use (8 atoms): 9 s on 4 vCPUs (AMD EPYC).", "r²SCAN single point, 4 runs (8 atoms): from 18 s (294 k-points, light settings) to 30 s (294 k-points, spin-polarised, light settings) on 4 vCPUs (AMD EPYC), summing to 98 s.", "r²SCAN single point (8 atoms, 770 k-points): 13 s on 16 vCPUs (AMD EPYC).", "r²SCAN relaxation, 2 runs (8 atoms): 14 s (320 k-points, 6 steps) and 26 s (770 k-points, 5 steps) on 16 vCPUs (AMD EPYC).", "r²SCAN single point with band energies (8 atoms, 400 k-points, bands at 496 k-points): 24 s on 16 vCPUs (AMD EPYC).", "Together these used 28 vCPU-minutes."]}}